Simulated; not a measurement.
{"layers_of": "Ti", "formula": "Ti", "series": "Only the coverage changes.", "face": "γ-TiAl(110)", "about": "Part of a network of reactions for the thermal atomic layer deposition of TiAl on itself. The slab was cut from the crystal at rev-vdW-DF2's lattice (a = 2.808, c = 4.064 Å), and is 8.4 Å thick, with its lowest 57% of atoms held and Al outermost. Its indices are those of the usual four-atom cell, whose a is √2 times that one. In rev-vdW-DF2 it had the lowest surface energy, by only 1 to 3%, of 8 endings of 5 low-index faces that aren't polar, each in its smallest cell, at chemical potentials midway between those of the film's equilibria with its two neighbouring solids. In rev-vdW-DF2's tests of this slab with Cl, CO and an adatom, a finer k-mesh than the energies' moved an energy of adsorption by up to 0.02 eV (1.3%), a wider cell (where the site was the same) by 0.02 eV (1.4%), and more held layers by 0.09 eV (6.0%), where the percentages are of those energies' mean size. The film is taken to be this form of the crystal, though it may grow in another, or be amorphous. The clean slab has no moment in rev-vdW-DF2, but r²SCAN+rVV10 has a magnetic state that is 5 meV an atom lower, which isn't used.", "method": "Plane-wave PAW DFT in our DFT code. rev-vdW-DF2 made the structures and vibrations, from starts that learned potentials proposed, and r²SCAN+rVV10, optB88-vdW and RPBE are single points on those structures. optB88-vdW is close kin to rev-vdW-DF2, so their agreement shows little. RPBE has no dispersion, so it binds large fragments too weakly, to the slab and to each other. A star marks what is adsorbed. Energies are electronic, with no zero-point energy unless they say so. PET-MAD ran with D3 dispersion. The slab is Al48Ti36, with its lowest 48 atoms held, in a cell of 1.37 nm² by 25 Å, with a dipole correction. Its k-mesh is 2×2 shifted for structures and 3×3 for energies, which are extrapolated from a Gaussian smearing of 0.2 eV. Each energy had a search for lower electronic states. rev-vdW-DF2's also tested for a magnet, and the other methods have spin only where it found one. Each layer is the lowest that was found with every copy whole and touching the slab, and with no atom of the slab over about 1.8 Å from its site. It has to repeat with the cell, so an order that doesn't fit is missed. Copies may not come within bonding distance, of about 1.25 single bonds, except by metal, Si or B atoms, or as bare P. Nothing here tests a layer against breaking up, or against a compound of the film.", "known_errors": ["Against 9 binding energies of H, O and small molecules on Ru, Rh and Ir, derived from measurements, the mean absolute error was 0.33 eV (29% of the mean size) in rev-vdW-DF2, 0.49 (43%) in r²SCAN+rVV10, 0.33 (29%) in optB88-vdW and 0.29 (25%) in RPBE. In rev-vdW-DF2, all of them were too strong. RPBE's error is mostly that of NH₃ and two alkanes, which it binds too weakly or not at all. In rev-vdW-DF2, 7 differences between them of over 0.2 eV (0.61 on average) were 25% off, and 100% had the right sign. So rev-vdW-DF2 missed our pass mark (0.2 eV and 25%, with differences under 50% off and 85% right in sign). Trends between faces are barely tested. No measured case had a halogen, a precursor or a large ligand, or was on Mo or a compound.", "Against the 7 densest layers seen in vacuum on Ru and Rh, the mean absolute error was 0.10 of a layer (17% of the mean size) in rev-vdW-DF2, 0.14 (23%) in r²SCAN+rVV10, 0.10 (17%) in optB88-vdW and 0.08 (14%) in RPBE. Ours end where one more molecule binds by under 30 kT, partly at assumed temperatures, and Cl's and Br's were 56% and 31% too dense in rev-vdW-DF2, though slow sticking may limit the measured ones. Against 2 measured falls of binding with coverage on Ru, the mean absolute error was 0.18 eV (41% of the mean size) in rev-vdW-DF2, 0.15 (34%) in r²SCAN+rVV10, 0.18 (40%) in optB88-vdW and 0.07 (16%) in RPBE. So rev-vdW-DF2 met our pass mark (20% in the layers, and 0.2 eV and 50% in the falls). No measured case was of a large ligand, or on Mo or a compound.", "For 42 random fragments and faces, a search twice as long from another seed differed by 0.010 eV a copy on average over 216 counts (4% of their mean change with coverage), and 0.24 at worst, where no atom of the slab had moved by over 0.8 Å. Where one had, it was 0.037 eV a copy on average over 69 counts (11% of their mean change with coverage), and 0.23 at worst.", "In 54 random cases with no spin in the narrower cells, VASP's r²SCAN+rVV10 gave the changes in a copy's mean energy with coverage within 0.011 eV of this program's on average (2.4% of their mean size), and 0.05 eV at worst."], "search": "At each count the learned potential PET-MAD began 64 to 80 relaxations, of ordered and random arrangements and of changes to the lowest. Another learned potential also ranked the lowest, with short anneals. DFT relaxed up to 4 of each count, and a lower one may exist.", "reaction": "Ti(solid) → Ti*", "how_to_read": "A further copy's energy is the mean for those added since the row before. Structures have z from the clean slab's highest atom. Only the last listed copy vibrates, with everything else still, and it needn't be a typical one.", "clean_face_in_rev-vdW-DF2": {"sides_Å": [[12.19, 0.0], [-4.06, 11.23]], "repeats_of_its_smallest_cell": 12, "work_function_eV": 4.29, "highest_atoms_Å": "Ti 6.10 0.00 -1.32; Ti 2.03 0.00 -1.32; Ti 10.16 0.00 -1.32; Ti 6.09 2.81 -1.32; Ti 2.03 2.81 -1.32; Ti 10.16 2.81 -1.32; Ti 6.09 5.62 -1.32; Ti 2.03 5.62 -1.32; Ti -2.03 5.62 -1.32; Ti 6.09 8.43 -1.32; Ti 2.03 8.43 -1.32; Ti -2.03 8.42 -1.32; Al 8.13 1.40 0.00; Al 4.06 1.40 0.00; Al 0.00 1.40 0.00; Al 8.13 4.21 0.00; Al 4.06 4.21 0.00; Al 0.00 4.21 0.00; Al 8.13 7.02 0.00; Al 4.06 7.02 0.00; Al 0.00 7.02 0.00; Al 8.13 9.83 0.00; Al 4.06 9.83 0.00; Al 0.00 9.83 0.00"}, "layers": [{"copies": 1, "per_nm²": 0.7, "each_further_copy_eV": {"rev-vdW-DF2": 0.58, "r²SCAN+rVV10": 0.61, "optB88-vdW": 0.57, "RPBE": 0.46, "range": "0.15 eV, 27% of their mean size (0.04 eV without RPBE)", "signs": "agree"}, "in_rev-vdW-DF2": {"copies_by_their_bonds": {"Ti to 4 Al and 1 Ti": 1}, "bonds_to_the_slab_Å": {"Ti–Al": "2.74", "Ti–Ti": "2.43"}, "mean_bader_charge_e": 0.5, "work_function_eV": 4.01, "moment_of_the_cell_μB": 0.51, "largest_move_of_a_slab_atom_Å": 0.11, "the_last_copy's_wavenumbers_cm-1": "128 188 193", "structure_Å": "Ti 10.16 2.81 1.02"}}, {"copies": 6, "per_nm²": 4.4, "each_further_copy_eV": {"rev-vdW-DF2": 0.3, "r²SCAN+rVV10": 0.31, "optB88-vdW": 0.31, "RPBE": 0.22, "range": "0.09 eV, 32% of their mean size (0.01 eV without RPBE)", "signs": "agree"}, "mean_of_all_copies_eV": {"rev-vdW-DF2": 0.35, "r²SCAN+rVV10": 0.36, "optB88-vdW": 0.35, "RPBE": 0.26}, "in_rev-vdW-DF2": {"copies_by_their_bonds": {"Ti to 4 Al and 1 Ti": 6}, "bonds_to_the_slab_Å": {"Ti–Al": "2.72 to 2.81", "Ti–Ti": "2.57 to 2.65"}, "to_the_nearest_other_copy_Å": "2.74 to 2.82", "contacts_of_bonding_length_between_copies": {"Ti–Ti": 5}, "mean_bader_charge_e": 0.42, "work_function_eV": 3.67, "moment_of_the_cell_μB": 0.55, "largest_move_of_a_slab_atom_Å": 0.15, "the_last_copy's_wavenumbers_cm-1": "161 170 180", "structure_Å": "Ti 6.11 5.57 1.17; Ti 6.11 0.01 1.19; Ti 6.09 2.83 1.25; Ti 2.02 2.85 1.17; Ti 2.02 8.41 1.19; Ti 2.04 5.59 1.25"}}, {"copies": 10, "per_nm²": 7.3, "each_further_copy_eV": {"rev-vdW-DF2": 0.28, "r²SCAN+rVV10": 0.25, "optB88-vdW": 0.3, "RPBE": 0.22, "range": "0.08 eV, 30% of their mean size (0.05 eV without RPBE)", "signs": "agree"}, "mean_of_all_copies_eV": {"rev-vdW-DF2": 0.32, "r²SCAN+rVV10": 0.32, "optB88-vdW": 0.33, "RPBE": 0.25}, "in_rev-vdW-DF2": {"copies_by_their_bonds": {"Ti to 4 Al and 1 Ti": 10}, "bonds_to_the_slab_Å": {"Ti–Al": "2.72 to 2.79", "Ti–Ti": "2.61 to 2.68"}, "to_the_nearest_other_copy_Å": "2.75 to 2.80", "contacts_of_bonding_length_between_copies": {"Ti–Ti": 9}, "mean_bader_charge_e": 0.42, "work_function_eV": 3.61, "moment_of_the_cell_μB": 1.53, "largest_move_of_a_slab_atom_Å": 0.11, "the_last_copy's_wavenumbers_cm-1": "148 176 181", "structure_Å": "Ti 6.10 0.02 1.28; Ti 6.06 2.81 1.27; Ti 2.03 8.41 1.28; Ti 6.09 8.43 1.30; Ti 2.06 2.82 1.27; Ti 2.06 5.61 1.27; Ti 6.06 5.61 1.27; Ti -2.03 11.22 1.30; Ti -2.02 8.48 1.24; Ti 10.15 -0.05 1.24"}}, {"copies": 12, "per_nm²": 8.8, "each_further_copy_eV": {"rev-vdW-DF2": 0.14, "r²SCAN+rVV10": 0.11, "optB88-vdW": 0.17, "RPBE": 0.16, "range": "0.06 eV, 41% of their mean size (0.06 eV without RPBE)", "signs": "agree"}, "mean_of_all_copies_eV": {"rev-vdW-DF2": 0.29, "r²SCAN+rVV10": 0.28, "optB88-vdW": 0.3, "RPBE": 0.23}, "in_rev-vdW-DF2": {"copies_by_their_bonds": {"Ti to 4 Al and 1 Ti": 12}, "bonds_to_the_slab_Å": {"Ti–Al": "2.77", "Ti–Ti": "2.68"}, "to_the_nearest_other_copy_Å": "2.81", "contacts_of_bonding_length_between_copies": {"Ti–Ti": 12}, "mean_bader_charge_e": 0.4, "work_function_eV": 3.72, "moment_of_the_cell_μB": 5.9, "largest_move_of_a_slab_atom_Å": 0.06, "the_last_copy's_wavenumbers_cm-1": "145 169 172", "structure_Å": "Ti 6.10 0.00 1.31; Ti 6.10 2.81 1.31; Ti 2.03 8.43 1.31; Ti 6.10 8.43 1.31; Ti 2.03 2.81 1.31; Ti 2.03 5.62 1.31; Ti 6.10 5.62 1.31; Ti 2.03 0.00 1.31; Ti -2.03 8.43 1.31; Ti 6.10 11.23 1.31; Ti 10.16 2.81 1.31; Ti 10.16 5.62 1.31"}}, {"copies": 16, "per_nm²": 11.7, "each_further_copy_eV": {"rev-vdW-DF2": -0.03, "r²SCAN+rVV10": 0.01, "optB88-vdW": -0.04, "RPBE": -0.05, "range": "0.06 eV, of values near zero (0.05 eV without RPBE)", "signs": "too near zero to tell"}, "mean_of_all_copies_eV": {"rev-vdW-DF2": 0.21, "r²SCAN+rVV10": 0.21, "optB88-vdW": 0.22, "RPBE": 0.16}, "in_rev-vdW-DF2": {"copies_by_their_bonds": {"Ti to 4 Al and 1 Ti": 11, "Ti to 1 Al": 5}, "bonds_to_the_slab_Å": {"Ti–Al": "2.70 to 2.98", "Ti–Ti": "2.61 to 2.83"}, "to_the_nearest_other_copy_Å": "2.70 to 2.83", "contacts_of_bonding_length_between_copies": {"Ti–Ti": 34}, "mean_bader_charge_e": 0.26, "work_function_eV": 3.62, "moment_of_the_cell_μB": 1.37, "largest_move_of_a_slab_atom_Å": 0.17, "the_last_copy_is_bonded": "Ti to 1 Al", "the_last_copy's_wavenumbers_cm-1": "155 176 198", "structure_Å": "Ti 10.34 -0.04 1.39; Ti 0.00 1.40 2.80; Ti 8.22 9.73 2.80; Ti 1.81 5.68 1.45; Ti -1.94 5.64 1.25; Ti 6.32 8.34 1.47; Ti -2.13 8.40 1.27; Ti 8.35 6.92 2.74; Ti 6.21 5.62 1.30; Ti 1.93 8.44 1.35; Ti 2.03 11.26 1.29; Ti 1.87 0.02 1.41; Ti 1.83 2.85 1.41; Ti 10.33 2.79 1.42; Ti -0.23 7.11 2.76; Ti -0.09 4.30 2.79"}}, {"copies": 18, "per_nm²": 13.1, "each_further_copy_eV": {"rev-vdW-DF2": -0.07, "r²SCAN+rVV10": -0.07, "optB88-vdW": -0.05, "RPBE": -0.07, "range": "0.02 eV, of values near zero (0.02 eV without RPBE)", "signs": "agree"}, "mean_of_all_copies_eV": {"rev-vdW-DF2": 0.18, "r²SCAN+rVV10": 0.18, "optB88-vdW": 0.19, "RPBE": 0.14}, "in_rev-vdW-DF2": {"copies_by_their_bonds": {"Ti to 4 Al and 1 Ti": 12, "Ti to 1 Al": 6}, "bonds_to_the_slab_Å": {"Ti–Al": "2.71 to 3.00", "Ti–Ti": "2.69 to 2.85"}, "to_the_nearest_other_copy_Å": "2.69 to 2.84", "contacts_of_bonding_length_between_copies": {"Ti–Ti": 41}, "work_function_eV": 3.69, "moment_of_the_cell_μB": 1.62, "largest_move_of_a_slab_atom_Å": 0.2, "the_last_copy_is_bonded": "Ti to 1 Al", "the_last_copy's_wavenumbers_cm-1": "142 178 201", "structure_Å": "Ti 8.37 6.94 2.80; Ti 6.32 8.38 1.45; Ti 8.38 4.14 2.78; Ti 10.16 5.62 1.28; Ti 1.81 2.86 1.45; Ti 8.19 9.81 2.81; Ti 1.93 8.40 1.34; Ti -2.13 8.44 1.28; Ti 1.87 0.05 1.44; Ti -0.06 1.42 2.81; Ti 10.32 -0.05 1.44; Ti 6.34 5.56 1.52; Ti 10.26 2.79 1.28; Ti 2.03 11.23 1.39; Ti 1.78 5.68 1.52; Ti 6.20 2.84 1.34; Ti -0.25 7.09 2.78; Ti -0.25 4.29 2.80"}}, {"copies": 22, "per_nm²": 16.1, "each_further_copy_eV": {"rev-vdW-DF2": -0.04, "r²SCAN+rVV10": -0.06, "optB88-vdW": -0.03, "RPBE": -0.06, "range": "0.03 eV, of values near zero (0.03 eV without RPBE)", "signs": "too near zero to tell"}, "mean_of_all_copies_eV": {"rev-vdW-DF2": 0.14, "r²SCAN+rVV10": 0.14, "optB88-vdW": 0.15, "RPBE": 0.1}, "in_rev-vdW-DF2": {"copies_by_their_bonds": {"Ti to 4 Al and 1 Ti": 12, "Ti to 1 Al": 10}, "bonds_to_the_slab_Å": {"Ti–Al": "2.73 to 3.02", "Ti–Ti": "2.77 to 2.86"}, "to_the_nearest_other_copy_Å": "2.73 to 2.81", "contacts_of_bonding_length_between_copies": {"Ti–Ti": 61}, "work_function_eV": 3.56, "largest_move_of_a_slab_atom_Å": 0.22, "the_last_copy_is_bonded": "Ti to 4 Al and 1 Ti", "the_last_copy's_wavenumbers_cm-1": "175 201 218", "structure_Å": "Ti 8.15 6.98 2.85; Ti 2.02 -0.06 1.37; Ti 1.88 11.26 1.40; Ti -0.04 9.82 2.84; Ti 2.04 5.67 1.37; Ti 10.32 -0.01 1.40; Ti 3.84 1.40 2.83; Ti 10.42 2.79 1.56; Ti 0.22 4.22 2.83; Ti 2.02 8.50 1.43; Ti 6.10 8.42 1.47; Ti 8.18 9.72 2.85; Ti 0.04 7.03 2.84; Ti -2.02 8.35 1.43; Ti 4.01 7.13 2.85; Ti 3.85 4.23 2.83; Ti 0.22 1.38 2.83; Ti 4.05 9.87 2.85; Ti 5.83 2.82 1.56; Ti 2.03 2.81 1.33; Ti 5.93 5.62 1.40; Ti -1.88 5.58 1.40"}}, {"copies": 24, "per_nm²": 17.5, "each_further_copy_eV": {"rev-vdW-DF2": -0.1, "r²SCAN+rVV10": -0.08, "optB88-vdW": -0.09, "RPBE": -0.12, "range": "0.04 eV, of values near zero (0.02 eV without RPBE)", "signs": "agree"}, "mean_of_all_copies_eV": {"rev-vdW-DF2": 0.12, "r²SCAN+rVV10": 0.12, "optB88-vdW": 0.13, "RPBE": 0.08}, "in_rev-vdW-DF2": {"copies_by_their_bonds": {"Ti to 1 Al": 12, "Ti to 4 Al and 1 Ti": 12}, "bonds_to_the_slab_Å": {"Ti–Al": "2.79 to 2.82", "Ti–Ti": "2.83"}, "to_the_nearest_other_copy_Å": "2.81", "contacts_of_bonding_length_between_copies": {"Ti–Ti": 72}, "work_function_eV": 3.51, "largest_move_of_a_slab_atom_Å": 0.09, "the_last_copy_is_bonded": "Ti to 4 Al and 1 Ti", "the_last_copy's_wavenumbers_cm-1": "185 186 228", "structure_Å": "Ti 4.06 4.21 2.87; Ti 2.03 5.62 1.44; Ti 2.03 2.81 1.44; Ti 2.03 8.42 1.44; Ti 0.00 7.02 2.87; Ti 0.00 4.21 2.87; Ti -2.03 5.62 1.44; Ti 4.07 7.02 2.87; Ti -2.03 8.42 1.44; Ti 4.06 1.40 2.87; Ti 10.16 2.81 1.44; Ti 4.07 9.83 2.87; Ti 0.00 1.40 2.87; Ti 0.00 9.83 2.87; Ti 6.09 8.42 1.44; Ti 6.10 2.81 1.44; Ti 8.13 7.02 2.87; Ti 8.13 4.21 2.87; Ti -2.03 11.23 1.44; Ti 6.10 0.00 1.44; Ti 8.13 9.83 2.87; Ti 8.13 1.40 2.87; Ti 6.09 11.23 1.44; Ti 6.09 5.62 1.44"}}, {"copies": 25, "per_nm²": 18.3, "mean_of_all_copies_eV": {"rev-vdW-DF2": 0.13, "r²SCAN+rVV10": 0.13, "optB88-vdW": 0.14, "RPBE": 0.1}, "in_rev-vdW-DF2": {"copies_by_their_bonds": {"Ti to 4 Al and 1 Ti": 12, "Ti to 1 Al": 11, "Ti to 2 Al": 2}, "bonds_to_the_slab_Å": {"Ti–Al": "2.69 to 3.16", "Ti–Ti": "2.80 to 2.85"}, "to_the_nearest_other_copy_Å": "2.57 to 2.81", "contacts_of_bonding_length_between_copies": {"Ti–Ti": 77}, "work_function_eV": 3.6, "largest_move_of_a_slab_atom_Å": 0.82, "the_last_copy_is_bonded": "Ti to 1 Al", "the_last_copy's_wavenumbers_cm-1": "108 144 192", "structure_Å": "Ti -2.04 8.34 1.43; Ti 0.00 7.02 2.88; Ti 0.13 4.22 2.89; Ti 8.14 3.83 2.84; Ti 2.04 5.70 1.43; Ti 6.05 5.60 1.48; Ti 9.41 1.39 3.40; Ti 2.04 2.87 1.35; Ti 8.24 9.77 2.89; Ti -0.13 9.82 2.89; Ti 2.01 8.48 1.46; Ti 0.28 1.40 2.84; Ti 6.14 8.44 1.48; Ti 5.79 2.81 1.44; Ti 6.40 11.23 1.44; Ti 6.84 1.41 3.40; Ti 3.95 4.27 2.89; Ti 4.04 7.07 2.88; Ti -2.04 11.17 1.35; Ti 3.78 1.41 2.84; Ti 4.05 10.21 2.84; Ti 5.79 0.02 1.43; Ti 10.46 2.79 1.44; Ti 10.18 5.56 1.46; Ti 8.15 6.97 2.88"}}, {"copies": 26, "per_nm²": 19.0, "mean_of_all_copies_eV": {"rev-vdW-DF2": 0.14, "r²SCAN+rVV10": 0.15, "optB88-vdW": 0.15, "RPBE": 0.11}, "in_rev-vdW-DF2": {"copies_by_their_bonds": {"Ti to 4 Al and 1 Ti": 12, "Ti to 1 Al": 10, "Ti to 2 Al": 4}, "bonds_to_the_slab_Å": {"Ti–Al": "2.68 to 3.21", "Ti–Ti": "2.79 to 2.83"}, "to_the_nearest_other_copy_Å": "2.57 to 2.78", "contacts_of_bonding_length_between_copies": {"Ti–Ti": 82}, "mean_bader_charge_e": 0.16, "work_function_eV": 3.67, "largest_move_of_a_slab_atom_Å": 0.8, "the_last_copy_is_bonded": "Ti to 4 Al and 1 Ti", "the_last_copy's_wavenumbers_cm-1": "205 214 227", "structure_Å": "Ti 1.72 5.54 1.49; Ti 0.00 9.83 2.91; Ti 2.78 6.94 3.38; Ti -0.25 3.86 2.86; Ti 8.41 7.08 2.87; Ti 8.13 4.21 2.91; Ti 8.39 10.19 2.86; Ti 2.36 0.10 1.41; Ti 3.80 9.47 2.86; Ti 9.84 2.71 1.41; Ti 1.99 11.15 1.37; Ti 2.35 2.89 1.49; Ti 4.32 4.57 2.86; Ti 5.34 7.10 3.38; Ti 6.42 5.72 1.41; Ti 1.29 1.48 3.38; Ti 6.41 8.51 1.49; Ti 4.34 1.47 2.87; Ti 5.78 11.15 1.49; Ti 10.91 1.33 3.38; Ti 6.13 2.89 1.37; Ti 7.85 1.34 2.87; Ti -0.28 6.96 2.87; Ti -1.99 8.51 1.37; Ti 1.71 8.32 1.41; Ti -2.07 5.54 1.37"}}], "denser_layers": "With 27 copies PET-MAD's relaxations left no such layer: a copy rose out of contact with the slab (32 starts). DFT didn't try that count. So the last row is where the search ended, and a real layer may saturate before or after it.", "unevenness": "In rev-vdW-DF2 these counts lie above patches of a thinner and a denser layer: 6 (1.39 eV a cell), 10 (2.02 eV a cell), 12 (2.06 eV a cell), 16 (1.45 eV a cell), 18 (1.08 eV a cell), 22 (0.44 eV a cell). Either the copies gather into islands, or the denser layer rebuilds the face, or the cell or the search missed a lower arrangement.", "whether_the_methods_agree_on_further_copies": {"margin_eV": 0.05, "on_each_member's_sign": {"agree": 5, "disagree": 0, "too_close_to_tell": 3}, "on_each_pair's_order": {"agree": 21, "disagree": 0, "too_close_to_tell": 7}}, "doubts": ["Some of these results are doubtful; see the notes after them."], "notes_on_the_results": {"doubts": ["The layer of 1 has a moment, but r²SCAN+rVV10 would make the whole slab a magnet. So that method ran without spin, and its energy includes rev-vdW-DF2's change with spin, of -0.03 eV.", "The layer of 6 has a moment, but r²SCAN+rVV10 would make the whole slab a magnet. So that method ran without spin, and its energy includes rev-vdW-DF2's change with spin, of -0.11 eV.", "The layer of 10 has a moment, but r²SCAN+rVV10 would make the whole slab a magnet. So that method ran without spin, and its energy includes rev-vdW-DF2's change with spin, of -0.11 eV.", "The layer of 10 had the program's warning on its electronic state: changed order.", "The layer of 12 has a moment, but r²SCAN+rVV10 would make the whole slab a magnet. So that method ran without spin, and its energy includes rev-vdW-DF2's change with spin, of -0.09 eV.", "The layer of 12 had the program's warning on its electronic state: unconfirmed state.", "The layer of 16 has a moment, but r²SCAN+rVV10 would make the whole slab a magnet. So that method ran without spin, and its energy includes rev-vdW-DF2's change with spin, of -0.05 eV.", "The layer of 18 has a moment, but r²SCAN+rVV10 would make the whole slab a magnet. So that method ran without spin, and its energy includes rev-vdW-DF2's change with spin, of -0.01 eV.", "With 25 in the cell, atoms of the slab move by up to 0.8 Å, which the listed structures don't show. So those energies include a lifting of atoms or a rebuilding of the face, which wasn't searched for itself. They can lie several eV a cell above the lowest, so no further copy's energy is listed between such a row and the next."]}, "run_times": ["a search for a fragment's layers with the learned potential PET-MAD (112 atoms): 2,841 s on 16 vCPUs (AMD EPYC).", "anneals by molecular dynamics, and relaxations with a learned potential, and not DFT, 10 runs (85 to 110 atoms): 99 to 149 s each on one shared H100.", "relaxations with a learned potential, and not DFT, 10 runs (85 to 110 atoms): 1 to 2 s each on one shared H100.", "rev-vdW-DF2 relaxation of a slab in our DFT code, 31 runs (84 to 110 atoms): 24 to 1,227 s each on 16 vCPUs (AMD EPYC).", "rev-vdW-DF2 single point on a slab in our DFT code, with a search for lower electronic states, 17 runs (84 to 110 atoms): 22 to 1,795 s each on 16 vCPUs (AMD EPYC).", "r²SCAN+rVV10 single point on a slab in our DFT code, with a search for lower electronic states, 11 runs (84 to 110 atoms): 85 to 432 s each on 16 vCPUs (AMD EPYC, Intel Xeon).", "optB88-vdW single point on a slab in our DFT code, with a search for lower electronic states, 10 runs (84 to 110 atoms): 35 to 686 s each on 16 vCPUs (AMD EPYC).", "RPBE single point on a slab in our DFT code, with a search for lower electronic states, 10 runs (84 to 110 atoms): 26 to 880 s each on 16 vCPUs (AMD EPYC).", "rev-vdW-DF2 force constants of an adsorbate by finite differences in our DFT code, 10 runs (85 to 110 atoms): 156 to 486 s each on 16 vCPUs (AMD EPYC).", "rev-vdW-DF2 single point on a slab in our DFT code, with a search for lower electronic states (102 atoms): 436 s on 32 vCPUs (AMD EPYC).", "optB88-vdW single point on a slab in our DFT code, with a search for lower electronic states (102 atoms): 365 s on 32 vCPUs (AMD EPYC).", "RPBE single point on a slab in our DFT code, with a search for lower electronic states (102 atoms): 266 s on 32 vCPUs (AMD EPYC)."]}